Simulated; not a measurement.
{"formula": "Ti3Se3S", "space_group": "P6_3/m", "property": "optical response and colour of a metal", "method": {"name": "r²SCAN", "program": "dft", "known_error": "In our tests on 21 metals, its reflectance near 633 nm missed the measured one by 4 percentage points in the median, but by 19 to 28 in copper, TiN and AuAl₂, and in an earlier test by 38 in VN."}, "notes": ["The spectrum is that of independent particles, without local fields or spin–orbit coupling. The free electrons' damping isn't calculated, but taken as 0.1 eV. The transitions between bands are smeared by 0.1 eV, and their lifetimes, which would smooth peaks and dips, are left out.", "A reflectance is a flat surface's at normal incidence, and the colour is that of its mirror reflection in daylight. They and ε are means over polarisations. The film is free-standing and has that mean ε, and the sunlight is AM1.5G. The sphere is far smaller than the wavelength, and a value for a range is a mean over photon energy. The dip is the lowest clear local minimum from 390 to 750 nm, and its place is only rough.", "The lowest plasmon is taken as the first energy at which ε₁ rises through zero with an ε₂ under 2, or under 5 if that zero is sharp. The strongest peak of energy loss can lie far higher. Over 8 eV ε₁ often grazes zero, so the plasmon can be many eV wide, and another zero could have counted. Its energy hasn't been tested against measurement."], "values": {"unscreened_plasma_energy_of_free_electrons_eV": 1.75, "least_unscreened_plasma_energy_over_polarisations_eV": 1.55, "polarisation_of_plasmon_and_onset": "across c", "lowest_plasmon_eV": 20.15, "interband_onset_eV": null, "reflectance_percent": {"450 nm": 28, "550 nm": 37, "633 nm": 34, "650 nm": 35}, "permittivity_at_633_nm": {"ε1": 2.6, "ε2": 7.9}, "dip_in_reflectance": {"wavelength_nm": 390, "reflectance_percent": 24}, "interband_ε2": {"0.5 eV": 37, "0.75 eV": 30, "1 eV": 36, "1.25 eV": 12, "1.5 eV": 10, "2 eV": 7.9, "3 eV": 5.8, "5 eV": 7.4}, "colour_CIELAB": {"L*": 66, "a*": -6, "b*": 8, "C*": 10}, "sunlight_absorbed_by_an_opaque_piece_percent": 56, "daylight_through_a_10_nm_film_percent": 44, "width_of_hyperbolic_range_eV": 0.0, "absorption_of_a_small_sphere_in_water_um2_per_um3": {"400 to 700 nm": 21, "700 to 1350 nm": 10}, "mean_interband_ε2_from_800_to_2500_nm": 24}, "structure": {"cell": {"a": 9.787, "c": 3.49}, "sites": [["Ti", "6h", 0.4954, 0.1389, 0.25], ["Se", "6h", 0.3499, 0.3036, 0.25], ["S", "2c", "1/3", "2/3", 0.25]], "relaxed_in": "r²SCAN", "starting_structure": "a calculated one, made by putting other elements into a structure from the Materials Project or the Crystallography Open Database and relaxing it with the learned potential PET-OMat"}, "ground_state": {"method": "r²SCAN", "program": "dft", "energy_above_hull_meV_per_atom": 0, "magnetic_order": "none"}, "notes_on_the_results": {"notes": ["The free electrons' plasma energy is 1.75 eV (1.8 across c and 1.6 along c). The plasmon is given for light polarised across c, where the crystal conducts best. That polarisation's ε₁ first rises through zero at 0.44 eV, but with an ε₂ of 33 that is too damped to count as a plasmon. The lowest zero that is sharp, or has little loss, is the plasmon at 20.15 eV.", "Up to 8 eV, the mean ε₂ of the transitions between bands has a local peak of 8.7 at 4.3 eV. For light polarised across c, the ε₂ of the transitions between bands is already over 1 at 0.3 eV, the lowest energy that is looked at, so no onset is given. A clear window, in which it stays under 1 just above the plasmon, is looked for only where the plasmon lies under 5 eV.", "At 633 nm, depending on the polarisation, it reflects 34% across c and 32% along c, a contrast of 3 points by the unrounded values.", "Between 0.5 and 5 eV, a small sphere of it in water absorbs with its most prominent peak at 2.64 eV, where its cross-section for each volume is 28 μm² per μm³ and ε is 0.51 + 6.0i for the polarisation that absorbs most. By 5 eV that cross-section has risen further, to 50. The sphere's plasmon needs ε₁ near −3.5 and a small ε₂.", "From 6.68 eV to 7.63 eV, ε₁ is negative for one polarisation and positive for another, and that is the widest of several such stretches. But to count as hyperbolic it has to be larger in size than ε₂ in both, and no such range is 0.05 eV wide. Within that stretch it comes nearest at 7.00 eV, where ε is −1.3 + 5.0i across c and 1.3 + 4.1i along c."]}, "run_times": {"this_property": ["r²SCAN single point with independent-particle optics (14 atoms, 325 k-points, 205 bands, k·p interpolation between the k-points): 2.7 min on 4 vCPUs (AMD EPYC)."]}}